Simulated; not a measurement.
{"material": "amorphous Hf₅₃Al₃₉Ti₈ oxide", "nominal_atomic_percent": {"Al": 13.9, "Hf": 18.89, "O": 64.35, "Ti": 2.85}, "how_its_cells_were_made": "The learned potential PET-MAD-S 1.6 cooled 6 melts of about 100 atoms (starting temperature 4200 to 4500 K) at 92 to 98 K/ps, with its pressure corrected to DFT's, to 45% of their starting temperature, and then to 300 K in a few ps. VASP, in r²SCAN+rVV10 without spin, then relaxed each glass's atoms and volume at 0 K. Springs kept the hot anions from pairing. So fast a quench leaves more disorder than a real glass has, and the composition may really crystallise or unmix.", "cells": 6, "density": {"method": "The volume that VASP's r²SCAN+rVV10 gave after the learned potential's quench.", "known_error": "It was 4% from the measured density (root mean square) in 45 oxide glasses and dense films.", "g_per_cm3": 7.09}, "thermal_conductivity": {"method": "Calculated by the harmonic theory of Allen and Feldman, in r²SCAN+rVV10 without spin, by our plane-wave PAW DFT code. That relaxed each cell's atoms again at its volume, to 0.003 eV/Å, and found its force constants by perturbation theory, at 500 eV and Γ. They were interpolated to 4×4×4 wavevectors, with the long-ranged forces of the Born charges. A mode's diffusivity sums its couplings to the others by the heat flux, and we gave that sum's delta function a Gaussian's standard deviation of 1.3 meV, which is four spacings of the lower half of the modes. The modes have Bose–Einstein statistics, and the structure is frozen at every temperature. Anharmonicity, the long free paths of sound waves, any electrons' heat and a film's interfaces are left out.", "known_error": "It usually reads low, and it failed its check on films. For about 55 bulk oxide glasses at room temperature, it gave a median 0.8 of the measured value, and 0.65 to 1.1 for eight in ten. About a quarter of those were measured as diffusivities, which we multiplied by our own heat capacities. For 19 oxide and nitride films the median was 0.8 too, but that range was 0.5 to 1.6, and it predicted the changes between one laboratory's films no better than assuming none. In–Zn and In–Ga–Zn oxides read 0.45 to 0.75, and no oxide of Hf or Zr could be checked. Other temperatures are nearly unchecked, and the cold values can be much lower still, as Si₃N₄'s was at 100 K.", "numerical_tests": "In tests on three to fourteen oxide cells each, other k-points, a higher cutoff or HSE06 moved the value at 300 K by under 2%. Twice the atoms moved Al₂O₃'s by 2%, and SiO₂'s by −1 ± 8%. VASP's force constants, with our own sum, agreed within 3% in two cells.", "at_300_k_w_per_m_k": 0.9, "its_standard_error_over_the_cells": 0.01, "by_cell_at_300_k_w_per_m_k": {"1": 0.877, "2": 0.919, "3": 0.904, "4": 0.854, "5": 0.915, "6": 0.931}, "thermal_diffusivity_at_300_k_mm2_per_s": 0.35, "by_temperature_w_per_m_k": {"100 K": 0.375, "150 K": 0.557, "200 K": 0.704, "250 K": 0.817, "300 K": 0.9, "400 K": 1.01, "500 K": 1.07, "600 K": 1.11}}, "minimum_thermal_conductivity": {"method": "Cahill and Pohl's formula, for comparison, with the speeds of sound from Voigt's averages of VASP's r²SCAN+rVV10 elastic constants. For those a learned potential proposed how the ions follow a strain.", "known_error": "For about 75 oxides and nitrides, the value at 300 K was a median 1.0 times the measured one, and 0.7 to 1.6 for eight in ten. Such cells' Young's moduli average about a fifth under the measured ones, so the speeds are probably a tenth low.", "longitudinal_and_transverse_speeds_km_per_s": [5.52, 2.9], "at_300_k_w_per_m_k": 1.1, "at_high_temperature_w_per_m_k": 1.2}, "thermodynamics": {"method": "Our harmonic sums over the same r²SCAN+rVV10 modes of our DFT code, at constant volume.", "known_error": "They weren't checked against measurements. They leave out anharmonicity, expansion, the glass transition and the configurational entropy.", "heat_capacity_j_per_g_k": {"100 K": 0.134, "150 K": 0.21, "200 K": 0.275, "250 K": 0.325, "300 K": 0.363, "400 K": 0.413, "500 K": 0.442, "600 K": 0.46}, "vibrational_entropy_at_300_k_j_per_k_and_mole_of_atoms": 17.5, "zero_point_energy_mev_per_atom": 76.3}, "vibrations": {"method": "Our sums over the same harmonic r²SCAN+rVV10 modes and Allen–Feldman diffusivities of our DFT code, with the cells pooled. A participation ratio is 1 where all atoms share a mode's energy equally.", "known_error": "They weren't checked against measurements. In four cells of various glasses, VASP's wavenumbers agreed within about 5 cm⁻¹ (root mean square). So small a cell describes the lowest band poorly, and overstates a localised mode's participation ratio.", "columns": ["per cent of the modes", "their mean diffusivity in mm²/s", "per cent of the conductivity at 300 K", "their mean participation ratio at Γ", "per cent of the infrared intensity at Γ, by the Born charges of every cell"], "by_wavenumber_per_cm": {"0 to 50": [1.2, 0.959, 4.4, 0.14, 0.1], "50 to 100": [6.3, 0.467, 11.6, 0.17, 0.7], "100 to 150": [7.9, 0.364, 11.2, 0.21, 1.5], "150 to 200": [7.2, 0.319, 8.7, 0.32, 2.9], "200 to 250": [6.9, 0.318, 7.9, 0.39, 5.3], "250 to 300": [7.3, 0.344, 8.7, 0.41, 7.0], "300 to 350": [7.3, 0.351, 8.4, 0.4, 8.0], "350 to 400": [6.9, 0.349, 7.4, 0.4, 10.3], "400 to 450": [7.0, 0.333, 6.6, 0.38, 8.7], "450 to 500": [6.9, 0.331, 6.1, 0.38, 10.2], "500 to 550": [6.6, 0.329, 5.3, 0.37, 10.6], "550 to 600": [5.8, 0.311, 4.0, 0.34, 8.2], "600 to 650": [5.2, 0.289, 3.0, 0.31, 8.6], "650 to 700": [4.4, 0.291, 2.3, 0.29, 5.3], "700 to 750": [3.8, 0.296, 1.8, 0.27, 3.7], "750 to 800": [3.7, 0.263, 1.4, 0.21, 3.1], "800 to 850": [2.9, 0.212, 0.8, 0.16, 2.4], "850 to 900": [1.9, 0.189, 0.4, 0.09, 2.3], "900 to 950": [0.7, 0.117, 0.1, 0.04, 0.9], "950 to 1000": [0.1, 0.114, 0.0, 0.02, 0.3]}}, "dielectric_response": {"method": "Perturbation theory in r²SCAN+rVV10 by our DFT code, on a shifted 2×2×2 mesh, with the ions' part from the harmonic modes at Γ. One soft mode can dominate that part in a cell, so these are medians over every cell.", "known_error": "These weren't themselves checked against measurements. In 356 oxide cells both constants were a median 2% above those of a method in VASP, whose static constant erred by about 25% against measured oxides. That one was 1.6 to 1.8 times too high for five of nine films with much La or Zr, and only 0.4 to 0.6 of the four highest measured constants, those of Nb₂O₅, SrTa₂O₆, LaLuO₃ and a bismuth borate.", "electronic_dielectric_constant": 3.96, "static_dielectric_constant": 17.2, "mean_born_charges_e": {"Al": 3.04, "Hf": 4.86, "O": -2.28, "Ti": 4.49}}, "run_times": ["r²SCAN+rVV10 relaxation, perturbation theory with a field and Allen–Feldman sums in our DFT code, 6 runs (98 to 101 atoms): 595 to 840 s each on 16 vCPUs (AMD EPYC)."]}